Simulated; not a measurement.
{"formula": "La2Pd3AuSb4", "space_group": "P-4m2", "property": "Mössbauer parameters", "of": {"nucleus": "121Sb"}, "method": {"name": "r²SCAN", "program": "dft", "known_error": "In our tests its isomer shifts missed 16 measured ones by 0.5 mm/s on average, and its quadrupole couplings missed 83 measured ones of various elements, three of them Sb's, by 10% in the median."}, "notes": ["The parameters are for atoms at rest. Velocities are for the γ ray of 37.13 keV. The coupling is eQVzz, for the ground level's tabulated quadrupole moment Q of −543 mb (Stone, IAEA, INDC(NDS)-0833, 2021). A site's number counts its element's sites in the structure's order.", "The isomer shift is against InSb, from the density at the nucleus by a straight line that is fitted to the measured shifts of 16 sites. In our tests that line put InSb itself at +0.47 mm/s, and not at zero. How well it ranks similar crystals hasn't been tested.", "Spin–orbit coupling is left out, which can move the gradients at and beside Au and Sb. In our tests it moved some heavy elements' by next to nothing, and Bi's in Bi₂Se₃ by over half."], "structure": {"cell": {"a": 4.714, "c": 10.535}, "sites": [["La", "2g", 0, 0.5, 0.2439], ["Pd", "1a", 0, 0, 0], ["Pd", "2g", 0, 0.5, 0.6204], ["Au", "1b", 0.5, 0.5, 0], ["Sb", "1c", 0.5, 0.5, 0.5], ["Sb", "1d", 0, 0, 0.5], ["Sb", "2g", 0, 0.5, 0.8672]], "relaxed_in": "r²SCAN", "starting_structure": "a calculated one from the Alexandria database"}, "values": {"sites": {"Sb1": {"isomer_shift_mm_per_s": -0.29, "quadrupole_coupling_mm_per_s": 8.4, "Vzz_1e21_V_per_m2": -19.2, "asymmetry": 0, "Vzz_axis": "along c"}, "Sb2": {"isomer_shift_mm_per_s": -0.38, "quadrupole_coupling_mm_per_s": 9.04, "Vzz_1e21_V_per_m2": -20.6, "asymmetry": 0, "Vzz_axis": "along c"}, "Sb3": {"isomer_shift_mm_per_s": 1.46, "quadrupole_coupling_mm_per_s": -3.38, "Vzz_1e21_V_per_m2": 7.72, "asymmetry": 0.79, "Vzz_axis": "at right angles to c"}}, "mean_isomer_shift_mm_per_s": 0.56}, "ground_state": {"method": "r²SCAN", "program": "dft", "energy_above_hull_meV_per_atom": 36, "magnetic_order": "none"}, "notes_on_the_results": {"notes": ["By Löwdin's projections, Sb1's valence shell holds 1.64 s and 3.45 p electrons, of which the p orbital along the axis of Vzz holds 1.30 electrons, and the two across it 1.07 each on average; Sb2's valence shell holds 1.64 s and 3.43 p electrons, of which the p orbital along the axis of Vzz holds 1.30 electrons, and the two across it 1.06 each on average; Sb3's valence shell holds 1.58 s and 3.70 p electrons, of which the p orbital along the axis of Vzz holds 1.22 electrons, and the two across it 1.24 each on average. These counts move charge from anions to cations, so they compare only between sites with like neighbours, and to about 0.03 electron. In our tests such counts followed large changes of a gradient, but not always those of about 10%. In a few test crystals an s electron was worth about −19 mm/s of shift, and a p electron +1."]}, "run_times": {"this_property": ["r²SCAN single point with electric field gradients (10 atoms, 1,690 k-points): 34 s on 16 vCPUs (AMD EPYC).", "r²SCAN single point with electric field gradients (10 atoms, 784 k-points): 67 s on 4 vCPUs (Intel Xeon).", "r²SCAN single point (10 atoms, 384 k-points): 52 s on 4 vCPUs (Intel Xeon).", "Together these used 17 vCPU-minutes."]}}